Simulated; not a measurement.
{"formula": "Y3Ag", "space_group": "Immm", "property": "electric field gradients and quadrupole couplings", "method": {"name": "r²SCAN", "program": "dft", "known_error": "In our tests on 74 crystals, 83 quadrupole couplings of various elements lay typically 10% from the measured ones, and within 25% four times in five, though small ones can be far off."}, "notes": ["The gradients are for atoms at rest. Vzz is the tensor's principal value of largest size. A site's number counts its element's sites in the structure's order."], "caution": "Some of these results are doubtful; see the notes after them.", "values": {"sites": {"Y1": {"Vzz_1e21_V_per_m2": 2.95, "asymmetry": 0.66}, "Y2": {"Vzz_1e21_V_per_m2": 9.29, "asymmetry": 0.15}, "Ag": {"Vzz_1e21_V_per_m2": -5.74, "asymmetry": 0.3, "Vzz_axis": "along b"}}}, "structure": {"cell": {"a": 3.744, "b": 5.366, "c": 11.379}, "sites": [["Y", "2a", 0, 0, 0], ["Y", "4j", 0.5, 0, 0.2901], ["Ag", "2c", 0.5, 0.5, 0]], "relaxed_in": "r²SCAN", "starting_structure": "a calculated one from the Alexandria database"}, "ground_state": {"method": "r²SCAN", "program": "dft", "energy_above_hull_meV_per_atom": 61, "magnetic_order": "none"}, "notes_on_the_results": {"notes": ["By Löwdin's projections, Ag's d orbitals hold 9.73 electrons, and dxy + dx²−y² − (dxz + dyz)/2 − dz² is 0.00, with z along the axis of Vzz. These counts move charge from anions to cations, so they compare only between sites with like neighbours, and to about 0.03 electron. A positive imbalance makes Vzz more positive, but uneven p orbitals, which aren't counted, often outweigh it.", "At Y1 and Y2, a coarser mesh of k-points may change the gradient by up to a quarter, or by 0.04 × 10²¹ V/m² where it is small.", "The remaining notes are on the crystal's structure and ground state.", "Another structure of this formula, one from Alexandria in space group P4/mmm, lies 12 meV per atom below the crystal."]}, "run_times": {"this_property": ["r²SCAN single point with electric field gradients, 2 runs (4 atoms): 13 s (3,645 k-points) and 25 s (9,000 k-points) on 16 vCPUs (Intel Xeon).", "r²SCAN single point (4 atoms, 2,000 k-points): 40 s on 4 vCPUs (Intel Xeon).", "Together these used 13 vCPU-minutes."]}}